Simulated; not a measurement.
{"formula": "La4Rh3", "space_group": "I-43d", "property": "surface energy and work function", "of": {"face": "(2 1 1)", "terminations": ["La, with La at 0.39 Å and Rh at 0.85 Å beneath it as cut", "La, with Rh at 0.79 Å beneath it as cut"]}, "method": {"name": "r²SCAN on a slab", "program": "dft", "known_error": "In our r²SCAN tests, work functions were 0.2 eV too low on average and up to 0.7 (37 faces of 16 crystals), and five elements' mean surface energies within 21% of measurement; compounds' are untested."}, "notes": ["The surface stress is rough: in our test on one face of a metal, it went from 0.8 to 1.9 N/m with the mesh and the thickness.", "The cut breaks 20.2 La–Rh (2.84 to 3.42 Å) and 14.1 La–La (3.66 to 3.89 Å) bonds per nm², for the two new faces together.", "The slab's two sides differ, so its energy and stress are their means, and any pair of numbers is in the order of the terminations.", "The slab is bare and stoichiometric. A learned potential (PET-OMat) chose its cut and starting positions, from which r²SCAN relaxed it, with its middle held. A reconstruction may have been missed, and no other thickness was tried."], "structure": {"cell": {"a": 8.989}, "sites": [["La", "16c", 0.0535, 0.0535, 0.0535], ["Rh", "12a", 0.375, 0, 0.25]], "relaxed_in": "r²SCAN", "starting_structure": "a measured one from the Crystallography Open Database", "slab": {"atoms": 42, "thickness_A": 11.0, "surface_cell": {"a": 7.79, "b": 12.71, "gamma": 90.0}}}, "values": {"mean_surface_energy_J_per_m2": 0.9, "work_function_eV": [2.3, 2.48], "mean_tensile_surface_stress_averaged_over_directions_N_per_m": 1.4, "outer_atoms_move_out_from_slab_middle_A": [{"La": -0.1}, {"La": -0.19}]}, "ground_state": {"method": "r²SCAN", "program": "dft", "energy_above_hull_meV_per_atom": 0, "magnetic_order": "none"}, "notes_on_the_results": {"notes": ["Another cut of this face gives 0.95 J/m², as the mean of its two sides."]}, "run_times": {"this_property": ["The learned potential PET-OMat, first guess at the structure, which DFT may not use (14 atoms): 8 s on 4 vCPUs (AMD EPYC).", "The learned potential PET-OMat, screening and relaxations of candidate slabs, 3 runs (at most 112 atoms): from 74 s (1 face) to 3.2 min (8 faces) on 16 vCPUs, summing to 6.0 min.", "r²SCAN relaxation in a fixed cell, 5 runs (cell with vacuum): from 2.4 min (28 atoms, 25 k-points, 8 steps) to 13 min (84 atoms, 10 k-points, 7 steps) on 16 vCPUs (AMD EPYC), summing to 27 min.", "r²SCAN single point, 7 runs: from 68 s (14 atoms, 735 k-points) to 4.6 min (28 atoms, 378 k-points) on 16 vCPUs (AMD EPYC), summing to 16 min.", "r²SCAN single point (14 atoms, 539 k-points): 3.2 min on 4 vCPUs (AMD EPYC).", "r²SCAN single point (84 atoms, 21 k-points, cell with vacuum): 5.2 min on 32 vCPUs (AMD EPYC).", "Together these used 16 vCPU-hours.", "These runs were for 5 cuts of its faces together."]}}